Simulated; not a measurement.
{"property": "binding of a point defect to a dislocation", "host": "ZnO", "host_structure": "wurtzite", "dislocation": "threading screw (c-type) dislocation", "burgers_vector": "[0001], 5.21 Å long", "line": "[0001]", "form": "a bonding from a further search", "defect": "Sb in place of O", "series": ["Substitutes for O, and its vacancy, at the threading screw (c-type) dislocation in ZnO, by defect", "Sb in place of O at the dislocations of ZnO, by dislocation"], "definition": "The defect's energy in the perfect crystal less that at its best place found at the core, each over the same cell without it, so that a positive value means attraction. The defect is defined by the atoms added and removed, and may take any shape. The main value has the Fermi level at the middle of each method's own gap, and on each side the charge that HSE06 makes stable there, among those found. The cores' own bands keep their filling. The guest has left its site and is bonded to three or more O, as when it changes places with a neighbour, both at the core and in the perfect crystal. No start had the guest and that neighbour far apart, which may be lower still.", "cell": "A periodic cell of 672 atoms, 10.4 Å long along the line, has two straight dislocations of opposite sign. Each lies 19 Å from the nearest other, and the cell was strained to cancel its mean stress, except along the line. One dislocation takes the defect.", "method": "Plane-wave PAW DFT in our DFT code, at 0 K, with no vibrations or spin–orbit coupling. Every run has a cutoff of 330 eV (the middle of its fade, and below the program's default for many elements) and Gaussian smearing of 0.01 eV. r²SCAN relaxed the structures, at its own lattice. The values in HSE06 and a dielectric-dependent r²SCAN hybrid (23.0% exact exchange, which is 1/ε∞ in r²SCAN) are single points on those. Each supercell's energy follows our DFT code's search for lower electronic states, magnetic ones included. The reference is a perfect supercell of 672 atoms with the same length along the line. Forces are under 0.02 eV/Å, at the k-point (¼, ¼, ¼). Charged cells have Kumagai and Oba's correction, with r²SCAN's static permittivity (a mean of 9.1), and the two cells are aligned by the potential at the atoms farthest from the cores. A charge counts only where our own test finds its carriers bound to the defect, and not spread through the cell or along a core. A carrier that only a hybrid's own relaxation would trap is missed.", "search": "At the core the learned potential PET-MAD made 62 relaxations, from unlike sites and from random leaps. At each charge of the main search another learned potential relaxed 42 starts. DFT relaxed 51 structures: the lowest of those and some sites picked for their strain or bonding, and at other charges its own lowest and some with a bond opened, and some in which the guest had changed places with a neighbour, on selected bonds only. The perfect crystal was searched likewise, with 24 in DFT, some from such a change of places.", "known_errors": "This kind of calculation missed its small check against measurements. In Si, r²SCAN binds neutral O 44% and neutral B 90% more strongly than measured, and neutral Au 53% more weakly, though measurements average over sites. A weaker check of sites, mostly against images of nitride alloys, passed with 9 of 10: in eight cases in GaN, AlN and diamond (four from one experiment) r²SCAN puts the solute on the observed side of the core, as its size alone would, and in GaN it picks the dislocation that gathers more Al, but not the one that gathers more Mg. Binding energies in other hosts, and the charge levels, are unchecked. In 15 repeats, a cell with 1.8 times the atoms changed r²SCAN's binding by 0.025 eV (3%) on average, and by up to 0.08 eV (20%) for a charged dopant in GaAs. In 5, a longer line changed it by 0.016 eV (1%) on average. In 29 random cases, two searches from different seeds, one twice as wide and neither with exchanges of atoms, gave main values within 0.05 eV in 25. For a vacancy and an interstitial in SiC they differed by 0.6 and 0.7 eV (19 and 66%). In 6 cases the energy at some charge differed by over 0.1 eV, so the other charges and the levels are less sure. On 67 bindings in 14 semiconductors, r²SCAN in VASP differed by 0.024 eV (2%) on average, and at most by 0.18 eV (43%), for Cu in InP. That leaves out five in which VASP ended in another spin state, and those in which it gave no value. In 58 tests of r²SCAN, PBEsol and RPBE on small cells, these settings gave forces within 0.5% of those at 600 eV with the default cores.", "doubts": ["Some of these results are doubtful; see the notes after them."], "charge": {"at_the_core": 3, "in_the_perfect_crystal": 5}, "binding_energy_eV": {"r²SCAN": 5.21, "HSE06": 5.06, "dielectric-dependent r²SCAN hybrid": 5.19}, "agreement": "All find attraction. They span 0.15 eV, or 3% of their mean size.", "by_charge": {"+5": {"r²SCAN at the core": "3 O at 1.94–1.95 Å, 0.0 μB", "r²SCAN in the perfect crystal": "3 O at 1.97–1.99 Å, 0.0 μB", "binding_eV": {"r²SCAN": 3.93, "HSE06": 4.11}}, "+3": {"r²SCAN at the core": "3 O at 1.95–1.99 Å, 0.0 μB", "r²SCAN in the perfect crystal": "3 O at 2.00–2.02 Å, 0.0 μB", "binding_eV": {"r²SCAN": 4.87, "HSE06": 5.18}}, "+2": {"r²SCAN at the core": "2 O at 2.02 Å, 1.0 μB", "r²SCAN in the perfect crystal": "1 O + 3 Zn at 2.11–2.63 Å, 1.0 μB", "binding_eV": {"r²SCAN": 5.35}}, "+1": {"r²SCAN at the core": "1 O at 2.02 Å, 0.0 μB", "r²SCAN in the perfect crystal": "1 O + 4 Zn at 2.20–2.67 Å, 0.0 μB", "binding_eV": {"r²SCAN": 4.95}}, "0": {"r²SCAN at the core": "6 Zn + 2 O at 2.56–3.12 Å, 1.0 μB, and metastable, as freeing carriers to a band gains 0.78 eV", "r²SCAN in the perfect crystal": "4 Zn at 2.48–2.50 Å, 1.0 μB"}, "−1": {"r²SCAN at the core": "6 Zn + 2 O at 2.56–3.18 Å, 0.0 μB, and metastable, as freeing carriers to a band gains 0.45 eV", "r²SCAN in the perfect crystal": "4 Zn at 2.44–2.46 Å, 0.0 μB, and metastable, as freeing carriers to a band gains 0.08 eV"}}, "charge_levels": {"about": "Transitions between the charges that count, in eV above the perfect crystal's valence edge, so with no shallow, hydrogen-like ones. HSE06 has only the charges that r²SCAN makes stable, or nearly so, in or near its gap, at the core or in the crystal. The core's are given only within the window in which the clean core stays neutral, as judged by the clean array's bands and by opening or forming a bond to trap two carriers, with like trials of one. Here it's narrowed by a deeper trap, which separate runs found by relaxing a guest's charged form without the guest.", "r²SCAN": {"crystal's_gap": 1.26, "in_the_perfect_crystal": {"+5/+3": 0.46, "+3/0": 0.85}, "window": [0.1, 1.17], "at_the_core": {"+3/+2": 0.77, "+2/+1": 0.96}, "binding_eV_with_the_Fermi_level_at_the_window's_ends": [4.15, 4.51]}, "HSE06": {"crystal's_gap": 2.54, "in_the_perfect_crystal": {"+5/+3": 1.33, "+3/0": 1.72, "0/−1": 2.22}, "window": [0.81, 2.42], "at_the_core": {"+3/+2": 1.63, "+2/+1": 1.77}, "binding_eV_with_the_Fermi_level_at_the_window's_ends": [4.14, 4.31]}}, "by_place": {"about": "r²SCAN's binding at each unlike place that it relaxed, with the charge −1 there and in the perfect crystal. It leaves out 6 where the defect didn't hold that charge or the other dislocation changed, which may be lower. Where the guest has left its site, x and y are its own, and the volume is that site's.", "columns": ["x from the core's middle (Å)", "y", "the clean site's volume (% over the crystal's)", "nearest atoms", "binding (eV)"], "rows": [[0.8, 1.4, 17.6, "6 Zn + 2 O at 2.56–3.18 Å", 4.05], [-8.1, 9.3, 0.0, "4 Zn at 2.44–2.47 Å", 0.05, "between the dislocations"]]}, "structures_in_r²SCAN": {"about": "Of the main states. Atoms are given in Å from the guest, with z along the line, and at the core y normal to {1-100}. The crystal's nearest neighbours are 1.97 Å apart. A Löwdin charge depends on its basis, and suits only a comparison of the two places.", "clean_core": {"period_ang": 10.42, "in_10.42_ang_of_line": {"rings_of_3_4_5_or_7_atoms": {"4": 4}, "atoms_without_their_four_usual_neighbours": {"O bonded to 3 Zn": 2, "Zn bonded to 3 O": 2}}, "shortest_and_longest_bonds_ang": {"Zn–O": [1.87, 2.15]}, "least_and_greatest_bond_angle_deg": [79, 162]}, "at_the_core": {"ang_from_the_core's_middle": 0.9, "clean_site's_Voronoi_volume_percent_over_the_crystal's": -3.3, "clean_site's_neighbours": {"Zn": 4}, "electron's_potential_energy_at_the_clean_site_over_the_far_atoms'_eV": -0.05, "nearest_atoms": "3 O at 1.95–1.99 Å", "ang_off_its_site": 2.65, "host_atoms_that_moved_over_0.3_bonds": 10, "Lowdin_charge_e": 1.29, "moment_added_to_the_cell_muB": 0.0, "charge_correction_eV": 0.46, "shape": "The guest has left its site and is bonded to O, as when it changes places with a neighbour. The clean site is the one that it has left.", "atoms": ["Sb 0.00 0.00 0.00", "O 1.31 -1.15 0.86", "O 0.42 -0.80 -1.74", "O -1.59 -1.19 -0.16", "O 0.15 1.93 -1.86", "Zn 0.31 2.23 1.51", "Zn 2.25 -1.53 -0.90", "Zn -1.63 -1.19 -2.21", "Zn -3.21 0.05 -0.01", "Zn -1.34 2.82 -0.90", "O 1.78 2.73 0.35", "O -1.48 2.79 1.11", "Zn -1.45 -3.06 0.73"]}, "in_the_perfect_crystal": {"nearest_atoms": "3 O at 1.97–1.99 Å", "ang_off_its_site": 1.65, "host_atoms_that_moved_over_0.3_bonds": 2, "Lowdin_charge_e": 1.29, "moment_added_to_the_cell_muB": 0.0, "charge_correction_eV": 1.2, "shape": "The guest has left its site and is bonded to O, as when it changes places with a neighbour.", "atoms": ["Sb 0.00 0.00 0.00", "O -1.81 -0.60 -0.50", "O -0.30 0.26 1.95", "O -0.17 1.91 -0.54", "O -0.28 0.22 -3.13", "Zn 1.43 -0.75 2.78", "Zn -1.95 -0.73 -2.60", "Zn -1.96 -2.69 0.08", "Zn 1.37 -3.03 0.20", "Zn -1.72 2.94 -0.09", "Zn -0.23 2.12 -2.66", "Zn 3.39 0.43 0.21", "Zn 1.40 -0.74 -3.04", "Zn -1.99 -0.76 2.72", "Zn 1.49 3.13 0.11", "Zn -0.33 2.21 2.69", "O 1.31 -2.54 2.06", "O -0.30 -3.47 -0.59"]}}, "notes_on_the_results": {"doubts": ["A point charge fits the far atoms' potentials poorly in the perfect crystal (a scatter of 0.06 V), so the correction is unsure.", "Atoms over two bonds from the defect moved by up to 4.2 Å, so the core has shifted or been rebuilt, or the guest has driven an atom off, and the value holds for one defect in each 10 Å of line."]}, "run_times": ["r²SCAN relaxation of the host alone in the dipole's cell, with a search for lower electronic states, in our DFT code (672 atoms): 1,068 s on 32 vCPUs (AMD EPYC).", "a search of a defect's sites and shapes, with the learned potential PET-MAD, 2 runs (672 atoms): 325 to 369 s each on 16 vCPUs (AMD EPYC, Intel Xeon).", "r²SCAN relaxation of the defect in the dipole's cell, with a search for lower electronic states, in our DFT code, 51 runs (672 atoms): 39 to 357 s each on one H100.", "relaxations with a learned potential, and not DFT, 12 runs (672 atoms): 11 to 27 s each on one shared H100.", "r²SCAN relaxation of the host after the guest has left, in the dipole's cell, with a search for lower electronic states, in our DFT code, 13 runs (672 atoms): 42 to 62 s each on one H100.", "HSE06 single point of the defect in the dipole's cell, with a search for lower electronic states, in our DFT code, 5 runs (672 atoms): 83 to 105 s each on one H100.", "HSE06 single point of the host alone in the dipole's cell, with a search for lower electronic states, in our DFT code (672 atoms): 81 s on one H200.", "r²SCAN relaxation of carriers that the clean core traps, in the dipole's cell, with a search for lower electronic states, in our DFT code, 2 runs (672 atoms): 901 to 4,729 s each on 32 vCPUs (AMD EPYC).", "r²SCAN relaxation of carriers that the clean core traps, in the dipole's cell, with a search for lower electronic states, in our DFT code, 7 runs (672 atoms): 38 to 135 s each on one H100.", "HSE06 single point of carriers that the clean core traps, in the dipole's cell, with a search for lower electronic states, in our DFT code (672 atoms): 85 s on one H100.", "dielectric-dependent r²SCAN hybrid single point of the defect in the dipole's cell, with a search for lower electronic states, in our DFT code (672 atoms): 114 s on one H100.", "dielectric-dependent r²SCAN hybrid single point of the host alone in the dipole's cell, with a search for lower electronic states, in our DFT code (672 atoms): 113 s on one H100.", "r²SCAN relaxation of the host alone in the perfect supercell, with a search for lower electronic states, in our DFT code (672 atoms): 620 s on 32 vCPUs (AMD EPYC).", "r²SCAN relaxation of the defect in the perfect supercell, with a search for lower electronic states, in our DFT code, 24 runs (672 atoms): 39 to 117 s each on one H100.", "HSE06 single point of the defect in the perfect supercell, with a search for lower electronic states, in our DFT code, 4 runs (672 atoms): 84 to 104 s each on one H100.", "HSE06 single point of the host alone in the perfect supercell, with a search for lower electronic states, in our DFT code (672 atoms): 86 s on one H200.", "dielectric-dependent r²SCAN hybrid single point of the defect in the perfect supercell, with a search for lower electronic states, in our DFT code (672 atoms): 111 s on one H100.", "dielectric-dependent r²SCAN hybrid single point of the host alone in the perfect supercell, with a search for lower electronic states, in our DFT code (672 atoms): 106 s on one H200."]}